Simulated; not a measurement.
{"formula": "AgInS2", "space_group": "R-3m", "property": "point defect", "of": {"defect": "S vacancy"}, "method": {"name": "DD-RSH-CAM supercell at one k-point, with the atoms held where r²SCAN left them after a search in PBEsol, and corrected for its size", "program": "VASP 6.6.1, with our DFT code for the band gap and the permittivities, and pydefect 0.10.1 for the correction", "known_error": "Seven anion vacancies' levels were 0.2 eV from measured ones on average."}, "notes": ["Charges from +2 to 0 were calculated, in a supercell of 48 atoms whose images lie 10.2 Å apart. There, at one mean-value k-point, away from Γ, VASP relaxed eight defect structures with PBEsol, and then, with r²SCAN, the best at each charge that the defect held. A relaxation stops, often at its first step in the second functional, once it is predicted to gain under 4 meV more in the first or 8 meV in the second, and that gain is counted. One that runs out of steps may have up to 50 meV left. The size correction (after Kumagai and Oba) uses a static permittivity of 17 to 28 by axis. Across a direct gap of only 0.43 eV that permittivity may be too large, and so the correction too small.", "A shallow level's depth isn't the hybrid's own, since the model takes its mass and permittivity from the study in r²SCAN.", "The remaining notes are on the crystal's structure and ground state.", "The measured crystal that matches it was made under high pressure, and may be only metastable at normal pressure.", "A real form can lie above another if it is made at high pressure or temperature. DFT can also misrank two forms, as r²SCAN puts rutile above anatase, and hcp Co above bcc.", "r²SCAN puts Cu's and Ag's filled d levels too high, so such a compound's gap is typically 0.6 to 1.1 eV too narrow, and can close."], "caution": "Some of these results are doubtful; see the notes after them.", "structure": {"cell": {"a": 3.787, "c": 19.266}, "sites": [["Ag", "3a", 0, 0, 0], ["In", "3b", 0, 0, 0.5], ["S", "6c", 0, 0, 0.2442]], "relaxed_in": "r²SCAN", "starting_structure": "a calculated one from the Materials Project"}, "values": {"host_band_gap_eV": 1.16, "stable_charges": [2, 1, 0], "further_charges_may_be_stable": true, "transition_levels": [{"charges": "+2/+1", "above_valence_band_eV": 1.12, "below_conduction_band_eV": 0.04, "kind": "shallow donor"}, {"charges": "+1/0", "above_valence_band_eV": 1.15, "below_conduction_band_eV": 0.01, "kind": "shallow donor"}]}, "ground_state": {"method": "r²SCAN", "program": "our DFT code", "energy_above_hull_meV_per_atom": 44, "magnetic_order": "none"}, "notes_on_the_results": {"notes": ["VASP then ran DD-RSH-CAM on three of the defect's structures and on the perfect cell, with the atoms held. Those are the states that were stable in r²SCAN or might become so, and the hybrid hasn't tested any other charge. The valence-band top is the perfect cell's highest level, moved by r²SCAN's step from its k-point to the true top, and the gap of 1.2 eV is DD-RSH-CAM's by our DFT code. DD-RSH-CAM's share of exact exchange falls from 100% at short range to 11% at long range, which is the inverse of the crystal's electronic permittivity, and is half way between at 0.4 Å.", "As the Fermi level rises through the gap, the defect's charge goes from +2 to +1, then 0. (+2/+1) is shallow: no deeper state of its electron was found, and a hydrogen-like model with a calculated band mass of 0.43 free-electron masses binds it by roughly 0.04 eV. (+1/0) is shallow: no deeper state of its electron was found, and a hydrogen-like model with a calculated band mass of 0.43 free-electron masses binds it by roughly 0.01 eV. No negative state was found to be stable in the gap.", "Counting from the valence-band top, the study from r²SCAN's energies, in HSE06's gap of 0.9 eV, has (+2/+1) shallow, about 0.04 eV from the conduction-band bottom by a hydrogen-like model; (+1/0) at 0.87 eV. That puts (+1/0) 0.04 eV below HSE06's conduction-band bottom.", "At a charge of +2, its 3 nearest In (at first 2.65 Å away) move about 0.25 Å outwards, and its 3 nearest Ag (at first 2.78 Å away) move by up to 0.2 Å outwards.", "In DD-RSH-CAM some of the charge is in a band at a charge of +1, so that state is left out.", "No run was made at a negative charge, since the search stops where PBEsol shows no level of the defect's own for more electrons, so such a state isn't ruled out.", "These further numbers aren't settled. A state at a charge of +1 isn't counted, since some of the charge is in a band. If it is counted, then by DD-RSH-CAM's own states, at +2, +1 and 0, (+2/+1) lies 0.27 eV inside the conduction band. The energy of so spread an electron depends on the cell. At its one k-point, the perfect crystal's lowest empty level lies 0.62 eV above the conduction-band bottom, and the electron gains up to 0.20 eV by exchange with itself.", "The remaining notes are on the crystal's structure and ground state.", "The crystal lies 44 meV per atom above another structure of this formula, a measured one (COD 1509402) in space group I-42d."]}, "run_times": {"this_property": ["Our DFT code, r²SCAN DFPT permittivity and Born charges with their ground state (4 atoms, 500 k-points, 2,916-point k-mesh for the density and further k-points of its own for the field's response): 25 s on 16 vCPUs (AMD EPYC).", "Our DFT code, RPA@r²SCAN dielectric matrix at one q-point with its ground state (4 atoms, 4 k-points, 716 empty bands, 150 eV screening cutoff): 6 s on 4 vCPUs (AMD EPYC).", "Our DFT code, DD-RSH-CAM single point (4 atoms, 196 k-points): 28 s on 16 vCPUs (Intel Xeon).", "Our DFT code, DD-RSH-CAM's screened stand-in single point with band energies (4 atoms, 196 k-points, bands at 2 k-points): 25 s on 16 vCPUs (AMD EPYC).", "Our DFT code, r²SCAN single point (4 atoms, 108 k-points): 2 s on 4 vCPUs (AMD EPYC).", "Our DFT code, HSE06 single point with band energies (4 atoms, 196 k-points, bands at 2 k-points): 20 s on 16 vCPUs (AMD EPYC).", "Our DFT code, HSE06 single point (4 atoms, 196 k-points): 10 s on 16 vCPUs (AMD EPYC).", "Our DFT code, r²SCAN single point with band energies (4 atoms, 256 k-points, bands at 4 k-points): 3 s on 4 vCPUs (AMD EPYC).", "Our DFT code, r²SCAN DFPT Γ-point phonons, permittivity and Born charges with their ground state (4 atoms, 500 k-points, 2,916-point k-mesh for the density and further k-points of its own for the field's response): 32 s on 16 vCPUs (AMD EPYC).", "pydefect, finite-size charge corrections, 8 runs: 2 to 3 s each on 4 vCPUs, summing to 18 s.", "Its runs, timed or not, include those on the perfect crystal, and the semilocal search for the defect's structures."]}}